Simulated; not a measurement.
{"formula": "CrVO4", "space_group": "Cmcm", "property": "phonon spectrum", "method": {"name": "harmonic phonons by finite displacements in r²SCAN+U", "program": "The DFT code for the forces and phonopy 4.13 for the interpolation, with our own scripts for the force constants and sums", "known_error": "In our tests of r²SCAN on magnetic insulators, mostly with a U, the highest optical frequency at Γ, without any longitudinal shift, was typically 1% from the measured one and at worst 35% (17 crystals), and the entropy, which lacks the spins' part, up to 22% too low (4)."}, "notes": ["The force constants are from frozen waves at 8 distinct wavevectors, on a superlattice that is at least 11 Å across.", "The LO–TO splitting is from Born charges and ε∞ found by perturbation theory with PBEsol+U, on the crystal as relaxed in PBEsol+U, with a U of 2.8 eV on Cr and 2.4 eV on V, so the longitudinal modes and the highest frequency are less sure than the rest.", "The optical frequencies at Γ are without the shift of the longitudinal modes.", "The sums over the modes are given whether or not the crystal survives to each temperature, and leave out anharmonicity, thermal expansion and the spins' part.", "An instability between the calculated wavevectors could be missed, as could a weak one to a uniform strain.", "The Debye temperature is that of a Debye spectrum with the same mean frequency, and can lie far from the usual one, which rests on the sound waves.", "The dispersion's lines are in the reciprocal axes of the conventional cell, and run from Γ up to the wave that doubles the primitive cell. A point with * is interpolated, which is least sure for the lowest branches, and can make a real mode imaginary. At ζ = 0 the longitudinal modes have their shift for that direction.", "Wavevectors q are in the reciprocal axes of the conventional cell. After ≡ comes the shortest equivalent one.", "The remaining notes are on the crystal's structure and ground state.", "In our tests on oxides, the gap in r²SCAN with a U missed measured ones by 0.5 eV on average, and was about as often too wide as too narrow.", "r²SCAN+U can choose the wrong magnetic order, or give one to a crystal that really has none."], "structure": {"cell": {"a": 5.57, "b": 8.249, "c": 6.014}, "sites": [["Cr", "4a", 0, 0, 0], ["V", "4c", 0, 0.3561, 0.25], ["O", "8f", 0, 0.2362, 0.0297], ["O", "8g", 0.2349, 0.9787, 0.25]], "relaxed_in": "r²SCAN+U (U = 1 eV on Cr and 1 eV on V)", "starting_structure": "a measured one from the Crystallography Open Database"}, "values": {"has_imaginary_modes": false, "highest_frequency_cm-1": 1002, "optical_frequencies_at_gamma_cm-1": [168, 195, 198, 224, 234, 255, 256, 268, 276, 308, 332, 344, 359, 383, 395, 407, 410, 417, 424, 424, 441, 446, 454, 460, 498, 655, 689, 717, 766, 855, 936, 942, 944], "highest_longitudinal_frequency_at_gamma_cm-1": 998, "frequencies_at_zone_boundary_cm-1": {"q = (1/2, 1/2, 0)": [96, 111, 153, 164, 197, 200, 214, 238, 243, 253, 272, 296, 306, 313, 329, 340, 371, 376, 380, 398, 399, 428, 435, 451, 453, 470, 480, 510, 694, 724, 725, 830, 872, 924, 939, 970], "q = (0, 0, 1/2)": [117, 117, 119, 119, 142, 142, 235, 235, 269, 269, 286, 286, 306, 306, 366, 366, 384, 384, 393, 393, 413, 413, 439, 439, 442, 442, 519, 519, 674, 674, 740, 740, 938, 938, 952, 952], "q = (1, 0, 0) ≡ (0, 1, 0)": [118, 130, 167, 168, 201, 203, 214, 215, 225, 226, 265, 266, 291, 311, 325, 344, 356, 361, 393, 411, 418, 439, 441, 446, 457, 460, 470, 544, 664, 703, 770, 814, 881, 913, 929, 999], "q = (1, 0, 1/2) ≡ (0, 1, 1/2)": [130, 130, 159, 159, 208, 208, 224, 224, 244, 244, 266, 266, 282, 282, 331, 331, 383, 383, 389, 389, 416, 416, 445, 445, 453, 453, 512, 512, 686, 686, 787, 787, 902, 902, 964, 964], "q = (1/2, 1/2, 1/2)": [136, 136, 144, 144, 203, 203, 226, 226, 254, 254, 279, 279, 306, 306, 354, 354, 359, 359, 390, 390, 414, 414, 436, 436, 462, 462, 490, 490, 713, 713, 763, 763, 902, 902, 959, 959]}, "dispersion_cm-1": {"(ζ, 0, 0)": {"ζ = 0": [0, 0, 0, 168, 195, 198, 224, 234, 255, 258, 268, 276, 308, 332, 345, 359, 383, 395, 407, 410, 423, 424, 437, 441, 446, 454, 460, 498, 689, 717, 766, 848, 855, 936, 942, 944], "ζ = 1/2*": [101, 113, 146, 184, 192, 193, 201, 236, 245, 269, 278, 281, 298, 317, 328, 355, 361, 368, 379, 400, 405, 416, 449, 455, 461, 465, 475, 513, 696, 710, 738, 848, 869, 927, 929, 966], "ζ = 1": [118, 130, 167, 168, 201, 203, 214, 215, 225, 226, 265, 266, 291, 311, 325, 344, 356, 361, 393, 411, 418, 439, 441, 446, 457, 460, 470, 544, 664, 703, 770, 814, 881, 913, 929, 999]}, "(0, ζ, 0)": {"ζ = 0": [0, 0, 0, 168, 195, 198, 224, 234, 255, 256, 268, 276, 308, 342, 344, 359, 383, 395, 407, 410, 417, 423, 425, 441, 446, 460, 496, 498, 655, 689, 766, 784, 855, 942, 944, 998], "ζ = 1/2*": [71, 79, 118, 165, 200, 215, 221, 223, 230, 242, 250, 290, 302, 320, 330, 349, 375, 381, 398, 409, 419, 434, 436, 439, 454, 464, 484, 520, 659, 697, 769, 798, 869, 928, 933, 1002], "ζ = 1": [118, 130, 167, 168, 201, 203, 214, 215, 225, 226, 265, 266, 291, 311, 325, 344, 356, 361, 393, 411, 418, 439, 441, 446, 457, 460, 470, 544, 664, 703, 770, 814, 881, 913, 929, 999]}, "(0, 0, ζ)": {"ζ = 0": [0, 0, 0, 168, 195, 198, 224, 239, 255, 256, 268, 276, 308, 332, 344, 359, 383, 395, 407, 417, 418, 423, 424, 441, 446, 454, 498, 516, 655, 689, 717, 766, 936, 942, 944, 945], "ζ = 1/4*": [60, 65, 91, 158, 171, 174, 218, 247, 251, 260, 278, 290, 318, 324, 335, 361, 385, 401, 403, 403, 412, 417, 429, 440, 445, 449, 508, 518, 661, 685, 723, 759, 935, 943, 946, 950], "ζ = 1/2": [117, 117, 119, 119, 142, 142, 235, 235, 269, 269, 286, 286, 306, 306, 366, 366, 384, 384, 393, 393, 413, 413, 439, 439, 442, 442, 519, 519, 674, 674, 740, 740, 938, 938, 952, 952]}}, "density_of_states": {"bin_width_cm-1": 100, "percent_of_modes": [2, 14, 19, 19, 21, 3, 3, 7, 3, 9, 0]}, "mean_frequency_cm-1": 432, "mean_frequency_by_element_cm-1": {"Cr": 299, "V": 416, "O": 468}, "debye_temperature_of_the_mean_frequency_K": 828, "widest_gap_cm-1": 111, "branch_groups": [{"branches": 28, "range_cm-1": [0, 544], "kinetic_energy_percent": {"O": 64, "Cr": 21, "V": 15}}, {"branches": 8, "range_cm-1": [655, 1002], "kinetic_energy_percent": {"O": 77, "V": 22}}], "zero_point_energy_meV_per_atom": 80.3, "vibrational_free_energy_meV_per_atom": {"50 K": 80, "100 K": 79, "200 K": 73, "298 K": 61, "600 K": -11, "1000 K": -160}, "vibrational_entropy_J_per_K_mol_atoms": {"50 K": 0.5, "100 K": 2.7, "200 K": 9.2, "298 K": 15.4, "600 K": 29.5, "1000 K": 41.4}, "isochoric_heat_capacity_J_per_K_mol_atoms": {"50 K": 1.4, "100 K": 5.7, "200 K": 13.3, "298 K": 17.5, "600 K": 22.4, "1000 K": 23.9}, "isochoric_specific_heat_at_298_K_J_per_g_K": 0.629, "mean_on_site_force_constant_N_per_m": {"Cr": 322, "V": 765, "O": 262}, "rms_displacement_along_one_axis_at_298_K_Å": {"Cr": 0.062, "V": 0.062, "O": 0.08}, "rms_displacement_along_one_axis_at_0_K_Å": {"Cr": 0.037, "V": 0.036, "O": 0.055}, "rms_displacement_by_axis_at_298_K_Å": {"Cr": {"a": 0.061, "b": 0.065, "c": 0.06}, "V": {"a": 0.057, "b": 0.06, "c": 0.068}, "O": {"a": 0.08, "b": 0.08, "c": 0.079}}}, "measured": ["The measured highest Raman-active phonon that isn't an LO mode is 930 cm⁻¹, by Raman spectroscopy, on a polycrystal (Botella et al., arXiv:2004.08072, 2020).", "A measured frequency includes anharmonicity, which a harmonic one leaves out, and a mode that the measurement doesn't see can lie higher.", "Measured: highest zone-centre phonon 930 cm⁻¹ (powder, Raman spectroscopy)."], "ground_state": {"method": "r²SCAN+U", "program": "dft", "energy_above_hull_meV_per_atom": 0, "magnetic_order": "antiferromagnetic"}, "notes_on_the_results": {"notes": ["The zone's boundary is listed only where a wave doubles the cell. The softest mode there has 38% of its kinetic energy on O, 34% on Cr and 29% on V, and moves the atoms mostly along b. O moves furthest.", "The forces are those of its calculated antiferromagnetic order at 0 K."]}, "run_times": {"this_property": ["r²SCAN+U single point, 43 runs (spin-polarised): from 14 s (12 atoms, 256 k-points) to 95 s (24 atoms, 128 k-points) on 16 vCPUs, summing to 34 min.", "r²SCAN+U single point, 32 runs (spin-polarised): from 32 s (24 atoms, 128 k-points) to 4.3 min (48 atoms, 64 k-points) on 16 vCPUs, summing to 73 min.", "PBEsol+U single point, 2 runs (12 atoms, spin-polarised): 8 s (60 k-points) and 14 s (288 k-points) on 4 vCPUs.", "PBEsol+U relaxation (12 atoms, 60 k-points, spin-polarised, 6 steps): 9 s on 4 vCPUs (AMD EPYC 9R45).", "PBEsol+U single point with band energies, 2 runs (12 atoms, 288 k-points, spin-polarised): 21 s (bands at 113 k-points) and 32 s (bands at 42 k-points) on 4 vCPUs (Intel Xeon 6975P-C).", "PBEsol+U DFPT permittivity and Born charges with their ground state (12 atoms, 128 k-points, 512-point k-mesh for the field's response in a reduced basis, 1,024-point k-mesh for the sum of the electric susceptibility, spin-polarised): 2.2 min on 16 vCPUs (AMD EPYC).", "phonopy, phonon spectrum and thermal properties from given force constants (12 atoms): 3 s on 4 vCPUs (AMD EPYC).", "phonopy, phonon density of states from given force constants (12 atoms): 2 s on 4 vCPUs (AMD EPYC).", "phonopy, phonon dispersion from given force constants (12 atoms): 2 s on 4 vCPUs (AMD EPYC).", "Together these used 29 vCPU-hours."]}}